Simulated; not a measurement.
{"step": "Al(CH3)2Cl* → Al(CH3)2* + Cl*", "face": "Co(0001)", "about": "Part of a network of reactions for the thermal atomic layer deposition of Co on itself. The slab was cut from the crystal at rev-vdW-DF2's lattice (a = 2.478, c = 4.003 Å), and is 6.0 Å thick, with its lowest 50% of atoms held. It's a magnet in rev-vdW-DF2, with up to 1.7 μB on an atom, and the learned potentials that proposed its structures take no spin. In rev-vdW-DF2's tests of this slab with Cl, CO and an adatom, a finer k-mesh than the energies' moved an energy of adsorption by up to 0.02 eV (1.2%), a wider cell (where the site was the same) by 0.01 eV (0.7%), and more held layers by 0.02 eV (0.9%), where the percentages are of those energies' mean size. r²SCAN+rVV10 makes the clean slab a stronger magnet than rev-vdW-DF2 does (1.80 μB an atom against 1.67), and can stand apart on it: counted from CH₄ and H₂, it puts a C atom 0.67 eV higher, against at most 0.13 on the pure metals without spin.", "method": "Plane-wave PAW DFT in our DFT code. rev-vdW-DF2 made the structures and vibrations, from starts that learned potentials proposed, and r²SCAN+rVV10, optB88-vdW and RPBE are single points on those structures. optB88-vdW is close kin to rev-vdW-DF2, so their agreement shows little, and RPBE has no dispersion, so it binds large fragments too weakly. A star marks what is adsorbed. Each fragment is alone in its cell on a clean face, where a film that grows is crowded and rough. Energies are electronic, with no zero-point energy unless they say so. The slab is Co64, with its lowest 32 atoms held, in a cell of 0.85 nm² by 25 Å, with a dipole correction. Its k-mesh is 2×2 shifted for structures and 3×3 shifted for energies, which are extrapolated from a Gaussian smearing of 0.2 eV. Each energy had a search for lower electronic states. rev-vdW-DF2's also tested for a magnet, and the other methods have spin only where it found one. Wavenumbers are with the slab held still, so by the reduced mass the stretch of a bond to one of its atoms is too low, by up to about half where that atom is much the lighter. Reactants and products are each at their lowest found, and apart, from runs that aren't among those timed here. For a metal complex that any cycle doses, a whole silane, H2, O2, O3 and N2O, that is only among the forms in which it lands from the gas. Free molecules and solids were relaxed in rev-vdW-DF2 too, in cells and meshes of their own, and each method has one cutoff for them and the slab. Atoms count as bonded within 1.22 times the sum of their covalent radii plus 0.1 Å, and hollows of different stacking aren't told apart.", "search": "The learned potential PET-MAD began 36 scans and 80 guesses with the bonds half made, and refined the lowest, which it also tried at 24 other places. Another learned potential climbed from 32 copies of the lowest tops. DFT tried 1 of the lowest paths, and a lower one may exist. Moves between sites and conformers are taken to be faster than the step. One calculator jumped between all these structures, which is the likely cause of any warning on its trajectory's energy.", "known_errors": ["Against 15 barriers of small molecules on Ru, Rh, Ir and NiAl, derived from measurements (three are those of functionals that match molecular beams, one of them RPBE), the mean absolute error was 0.41 eV (46% of the mean size) in rev-vdW-DF2, 0.50 (55%) in r²SCAN+rVV10, 0.35 (39%) in optB88-vdW and 0.16 (18%) in RPBE. On average rev-vdW-DF2 put the 7 from the gas 0.56 eV (77%) too low, the 5 splittings on the surface 0.29 eV (31%) too low and the 3 recombinations 0.28 eV (22%) too high. In rev-vdW-DF2, 29 differences between them of over 0.2 eV (0.87 on average) were 58% off, and 86% had the right sign. So rev-vdW-DF2 missed our pass mark (0.2 eV and 25%, with differences under 50% off and 85% right in sign). RPBE met it. Trends between faces are barely tested. No measured case had a halogen, a precursor or a large ligand, or was on Mo or a silicide.", "In all 26 whole reactions that were checked against tabulated enthalpies (of metal halides, carbonyls and RuO₄), all four methods put the way from the gaseous precursor to the film too far uphill, by a mean 1.6 to 1.9 eV a molecule (47% to 57% of the mean size). Their spread doesn't show this error, and how it's shared among the steps is unknown.", "A random 162 steps were searched again on PET-MAD alone, about three times as hard and from another seed. In rev-vdW-DF2 its top was over 0.1 eV lower (about 14% of a typical barrier) in 24, and that much higher in 11. Only 10 of the lower ones were converged saddles that lead to the products, and those were at most 0.5 eV lower.", "As a test of the program alone, VASP made r²SCAN+rVV10 single points on the same structures for 1099 steps of smaller fragments without spin. Its barriers differed from our DFT code's by a mean 0.004 eV (0.6% of their mean size), and by at most 0.03."], "outcome": "On the lowest proposed path DFT couldn't converge this step's saddle, so the barrier is only an estimate, which may be too high or too low. The top is no stationary point: DFT relaxed it with its reacting coordinates held where PET-MAD's path was highest, and with springs on any other bond within the adsorbate that was about to part. Its distances from the slab were held too, as a first relaxation slid away from that point or was otherwise unsound. ", "in_rev-vdW-DF2": {"apart": {"Al(CH3)2*": "Al to 3 Co; C to 1 Co", "Cl*": "Cl to 3 Co"}, "at_the_top": {"bonds_to_the_slab_Å": {"C2–Co(s)": [2.32]}, "own_bonds_Å": {"Al1–C2": 1.94, "Al1–C6": 1.94, "Al1–Cl10": 2.14}, "bader_charge_e": -0.03, "bader_charges_e": {"Al1": 2.25, "C2": -0.84, "C6": -0.74, "Cl10": -0.81}, "work_function_eV": {"clean": 5.21, "with_it": 4.0}, "d_band_centre_of_the_bonded_atoms_when_clean_eV": -1.39, "moment_of_the_cell_μB": {"clean": 106.89, "with_it": 106.52}, "largest_move_of_a_slab_atom_Å": 0.14, "wavenumbers_cm-1": "29i 15i 26 33 56 74 106 146 162 210 251 421 589 605 619 701 707 736 1053 1188 1311 1362 1400 1402 2563 2676 2941 3001 3009 3026", "structure_Å": "Al1 0.00 0.00 3.65; C2 -1.31 -0.80 2.45; H3 -1.79 0.05 1.89; H4 -2.10 -1.39 2.94; H5 -0.71 -1.49 1.79; C6 0.10 -0.21 5.58; H7 -0.09 0.75 6.08; H8 1.10 -0.54 5.89; H9 -0.64 -0.94 5.95; Cl10 1.48 1.29 2.79; Co(s) -1.44 -0.80 0.14"}}, "notes": ["Al(CH3)2Cl* has no energy, as it relaxed to Al(CH3)2* + Cl*.", "Past the top further bonds part, to give Al(CH3)* + CH3* + Cl*, so the path doesn't end at the equation's products, and any backward rate follows only from detailed balance."], "doubts": ["Some of these results are doubtful; see the notes after them."], "notes_on_the_results": {"doubts": ["On PET-MAD the molecule broke as it landed in 111 of 112 tries, so it probably also has a faster way to split than this one."]}, "run_times": ["a search for a fragment's poses with the learned potential PET-MAD (74 atoms): 1,837 s on 16 vCPUs (Intel Xeon).", "a search for a step's saddles with the learned potential PET-MAD (74 atoms): 5,018 s on 16 vCPUs (Intel Xeon).", "rev-vdW-DF2 search for a saddle and its ends in our DFT code, with the learned potential PET-MAD choosing the steps (74 atoms): 14,660 s on 16 vCPUs (Intel Xeon).", "rev-vdW-DF2 relaxation of a slab in our DFT code (64 atoms): 82 s on 16 vCPUs (Intel Xeon).", "rev-vdW-DF2 single point on a slab in our DFT code, with a search for lower electronic states, 3 runs (64 to 74 atoms): 125 to 431 s each on 16 vCPUs (AMD EPYC, Intel Xeon).", "r²SCAN+rVV10 single point on a slab in our DFT code, with a search for lower electronic states, 2 runs (64 to 74 atoms): 301 to 458 s each on 16 vCPUs (AMD EPYC, Intel Xeon).", "optB88-vdW single point on a slab in our DFT code, with a search for lower electronic states, 2 runs (64 to 74 atoms): 136 to 241 s each on 16 vCPUs (AMD EPYC).", "RPBE single point on a slab in our DFT code, with a search for lower electronic states, 2 runs (64 to 74 atoms): 103 to 171 s each on 16 vCPUs (AMD EPYC).", "searches for saddles and their ends with a learned potential, and not DFT (74 atoms): 38 s on one shared H100.", "rev-vdW-DF2 relaxation of a held top in our DFT code, with the learned potential PET-MAD choosing the steps (74 atoms): 180 s on 16 vCPUs (Intel Xeon).", "rev-vdW-DF2 force constants of an adsorbate by finite differences in our DFT code, 2 runs (74 atoms): 621 to 1,215 s each on 16 vCPUs (AMD EPYC, Intel Xeon)."]}